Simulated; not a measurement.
{"formula": "Li3U3VSe8", "space_group": "R-3m", "property": "magnetic ground state among collinear orders", "method": {"name": "r²SCAN", "program": "dft", "known_error": "On compounds of Ce, Yb and the actinides in our tests, it told rightly whether a magnet has a net moment or is an antiferromagnet in 29 of 41, and gave moments to 30 of 43 that have no magnetic order. Its competing phases and elements may have used any of our builds. Put on one zero, their energies agreed within 0.13 meV per atom in nine of ten, but about one magnetic run in fifty ended in another state."}, "notes": ["The moments are spins alone, and a site's is that within a sphere whose radius is about 0.4 of its atom's shortest bond.", "A label such as Se1 counts that element's sites, in the structure's order.", "The values with spin–orbit coupling rest on a further run, with no atom moved and the spins started along c. All the others leave it out. A small change in an actinide's spin doesn't show that the coupling matters little.", "The polarisation is averaged over about 0.1 eV.", "A partly filled 5f shell has several states in r²SCAN, and a calculation can end in one that is up to 0.1 eV per atom above the lowest, with another gap and another ranking of the magnetic orders.", "The moments on uranium are the spins alone, without the orbital moment, which opposes the spin and is usually as large or larger. The real moments on uranium, and their order, may be quite different, or they may vanish.", "Without a U, r²SCAN can turn an insulating sulfide or selenide with moments into a metal, as r²SCAN did GaV₄S₈ in our tests, though most such metals had no gap in HSE06 either.", "r²SCAN can give a metal moments that are too large, or that the real one lacks, and can choose the wrong order."], "caution": "Some of these results are doubtful; see the notes after them.", "values": {"magnetic_order": "ferromagnetic", "kind_of_order_is_decided_in_this_method": false, "net_moment_μB_per_formula_unit": 10.0, "magnetisation_T": 0.32, "site_moments_μB": {"U": 2.31, "V": 2.36, "Se1": -0.06, "Se2": -0.07}, "spin_polarisation_at_fermi_level_percent": 100, "whole_band_gap_of_the_insulating_spin_eV": 2.5, "with_spin_orbit": {"sizes_of_spin_moments_μB": {"U": 2.16, "V": 2.38}, "net_spin_moment_μB_per_formula_unit": 9.68}, "without_it_on_the_same_k_points": {"sizes_of_spin_moments_μB": {"U": 2.3, "V": 2.36}, "net_spin_moment_μB_per_formula_unit": 10.0}, "list_of_orders": [{"order": "parallel spins", "energy_meV_per_magnetic_atom": 0}, {"order": "spins opposed in none of the U–U pairs at 4.04 Å, none of the U–V pairs at 4.04 Å and all of the U–U pairs at 6.90 Å", "energy_meV_per_magnetic_atom": 0.1}, {"order": "spins opposed in none of the U–U pairs at 4.04 Å, all of the U–V pairs at 4.04 Å and all of the U–U pairs at 6.90 Å", "energy_meV_per_magnetic_atom": 51}, {"order": "U opposed to V (spins opposed in none of the U–U pairs at 4.04 Å, all of the U–V pairs at 4.04 Å and none of the U–U pairs at 6.90 Å)", "energy_meV_per_magnetic_atom": 52}]}, "structure": {"cell": {"a": 8.075, "c": 19.48}, "sites": [["Li", "9d", 0.5, 0, 0.5], ["U", "9e", 0.5, 0, 0], ["V", "3a", 0, 0, 0], ["Se", "6c", 0, 0, 0.2469], ["Se", "18h", 0.1573, 0.8427, 0.08]], "relaxed_in": "r²SCAN", "starting_structure": "a calculated one from the Alexandria database"}, "ground_state": {"method": "r²SCAN", "program": "dft", "energy_above_hull_meV_per_atom": 13}, "notes_on_the_results": {"notes": ["By their coarse meshes of k-points, the list's energies can be several meV off.", "The magnetic order is undecided, since the lowest states are too close to rank with confidence. One of them has opposed spins and no net moment, and the values are for another.", "This is the lowest state found from nine collinear starts. The list's distances and energies, per U or V atom, are from rougher runs with fewer k-points, on the structure relaxed from parallel spins. With the full k-points, and relaxed only where that promised a gain, the best other state lies 0.4 meV per U or V atom higher. The list leaves out further states, from +56 up.", "It is a half-metal, with its gap in the minority spin. r²SCAN puts the filled 5f levels of uranium too high and the empty ones too low, which can close a gap, and then makes its magnetic order and spin polarisation unreliable."]}}